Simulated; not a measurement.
{"formula": "Co3Si", "space_group": "Pm-3m", "property": "magnetic ordering temperature, exchange couplings and magnons", "method": {"name": "r²SCAN linear response, with a classical Monte Carlo", "program": "The DFT code and UppASD 6.0.2"}, "notes": ["The spins are turned slightly, with all the electrons free to relax, and the energy is mapped on E = −Σ J e·e over pairs of unit vectors, so a positive J favours parallel spins.", "The model leaves out anisotropy, which can hold a collinear order against a small gain.", "The Curie–Weiss temperature is much rougher than an ordering temperature, and can have the wrong sign where couplings compete.", "A coupling's neighbours are the number of such pairs that an atom of its first site has, on average.", "The remaining notes are on the crystal's structure and ground state.", "r²SCAN puts the magnetic metals Cr, Fe and Co too low in energy beside many of their compounds, so one that has been made can seem unstable, most of all where that element is among its competing phases.", "r²SCAN can give a metal moments that are too large, or that the real one lacks, and can choose the wrong order."], "caution": "Some of these results are doubtful; see the notes after them.", "structure": {"cell": {"a": 3.515}, "sites": [["Co", "3c", 0, 0.5, 0.5], ["Si", "1a", 0, 0, 0]], "relaxed_in": "r²SCAN", "starting_structure": "a calculated one from the Alexandria database"}, "values": {"curie_temperature_K": null, "mean_field_temperature_K": null, "curie_weiss_temperature_K": 751, "model_keeps_the_order": false, "magnon_bandwidth_meV": null, "mean_spins_with_what_they_induce_μB": {"Co": 1.5}, "chief_couplings": [{"pair": "Co–Co", "distance_Å": 2.49, "neighbours": 8, "J_meV": 32.2}, {"pair": "Co–Co", "distance_Å": 3.52, "neighbours": 4, "J_meV": -14.9}, {"pair": "Co–Co", "distance_Å": 3.52, "neighbours": 2, "J_meV": 5.0}, {"pair": "Co–Co", "distance_Å": 4.31, "neighbours": 16, "J_meV": 2.0}, {"pair": "Co–Co", "distance_Å": 4.97, "neighbours": 8, "J_meV": -2.3}, {"pair": "Co–Co", "distance_Å": 4.97, "neighbours": 4, "J_meV": -0.9}, {"pair": "Co–Co", "distance_Å": 5.56, "neighbours": 16, "J_meV": -1.5}, {"pair": "Co–Co", "distance_Å": 6.09, "neighbours": 8, "J_meV": 2.5}]}, "ground_state": {"method": "r²SCAN", "program": "dft", "energy_above_hull_meV_per_atom": 115, "magnetic_order": "ferromagnetic"}, "notes_on_the_results": {"notes": ["In this calculation it is a metal.", "All of one atom's couplings add up to: Co +194 meV. The model fades them out between 12 and 24 Å, and each sum is of the faded ones, though the chief couplings are given whole.", "Cooled in UppASD, the model ends in a spiral with a period of about 27 Å, 1.7 meV per spin below this order. That gain is 1.7% of the cooled state's energy. In that state the Co–Co pairs at 2.49 Å that are parallel in this order have a mean cosine of +0.95, and the Co–Co pairs at 13.15 Å that are parallel in this order have a mean cosine of +0.06.", "In a classical Monte Carlo (UppASD) the cooled state orders at 304 K, against 764 K in mean field. Since that state isn't the collinear order that was calculated, neither of its temperatures is given as a value. Couplings from small turns may not hold so far from the calculated order, so they suggest only that turning some spins would lower it.", "The response is on a k-mesh of 2,048 points, with a smearing of 0.1 eV.", "A metal's distant couplings converge slowly. In our test on 142 metals of up to 16 atoms, by the force theorem, a k-mesh 1.5 times as fine, with the couplings faded out by 36 Å, changed the mean-field temperature by a median 1%. It changed those stiffnesses and magnon speeds that we would give as values by a median 3%, and one in ten by over 14%, and it reversed the order's stability against small turns in 9 of the metals.", "The remaining notes are on the crystal's structure and ground state.", "Another structure of this formula, one built by analogy with a form of Fe₃Si, in space group Fm-3m, lies 115 meV per atom below the crystal."]}, "run_times": {"this_property": ["r²SCAN single point (4 atoms, 500 k-points, spin-polarised, light settings): 7 s on 4 vCPUs (Intel Xeon).", "r²SCAN single point with exchange couplings (4 atoms, 2,048 k-points, spin-polarised): 5.0 min on 4 vCPUs (Intel Xeon).", "UppASD, classical Heisenberg Monte Carlo temperature scan with the model's ground state (3 spins and 6,102 couplings per cell, supercells of some thousands of spins): 36 min on 4 vCPUs (Intel Xeon).", "Together these used 2.7 vCPU-hours."]}}